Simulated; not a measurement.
{"material": "Gd on GaSb(110)", "family": "semiconductors under one contact", "design": {"semiconductor": "GaSb", "face": "(110)", "contact": "Gd"}, "name": "Gd on GaSb(110)", "semiconductor": "GaSb", "semiconductor_face": "(110)", "contact": "Gd", "contact_structure": "hcp", "contact_space_group": "P6_3/mmc", "spin": "none, so any magnetic order is left out", "terminating_element": null, "segregated_element": null, "method": "Periodic cells of alternating semiconductor and contact, each with two interfaces and its own orientation of the contact, which takes the strain. The learned potential PET-MAD chose each cell's endings and arrangement. Our DFT code then relaxed all but the semiconductor's middle in r²SCAN (PAW, 480 eV). A barrier joins r²SCAN's Fermi level to the bulk's HSE06 band edges through the electrostatic potential in that middle, with spin–orbit coupling in the valence edge. It and the interface energy are means of the cell's two interfaces. The interface energy is against the bulk semiconductor and the strained contact, whose strain energy is the learned potential's, at the chemical potentials given, which are in the middle of any range that is left free, and against the pure element for any added atoms. That with no reservoir has each cell at the potentials that favour it least, of those that the two crystals allow. A relaxation has settled once its forces are under 0.12 eV/Å and the next step promises under 0.03 eV, or once they are under 0.35 eV/Å and two steps have gained under 0.03 eV.", "check_against_measurements": {"summary": "The calculated electron barriers were compared with 84 published values, for cleanly laid metals and a few silicides on 16 semiconductors, and their difference between two semiconductors under one contact was 0.42 eV off (root mean square), or 0.38 eV without two partly finished cases. Diamond, SiC, GaN and ZnO were then set aside, as their barriers had been 0.6 to 1.2 eV off in separate checks of changing the contact, and on the other eleven it was 0.30 eV off, against 0.58 eV for predicting none, with barriers that were 0.16 eV too low on average, and nearly 0.4 eV on ZnS, ZnTe and CdTe. The difference between two contacts on one III–V crystal was worse than predicting none, and so was that between two nitrides or other such compounds on Si or Ge. On Ge, counting a later comparison, six of the seven contacts that were calculated under 0.35 eV measure 0.49 to 0.60. The ordered alloys, InAs, GaSb, AlSb, AlP, BP, BAs, BeTe, CdSe, the polar faces of CdS, compound contacts on any of these but Si and Ge, hole barriers, interface energies and the effect of changing the face are unchecked.", "properties": {"electron barrier": {"bar": "missed, with an error in a change of 0.42 eV, against a bar of 0.40 and 1.50 for predicting no change, once two partly finished cases are counted", "least_change_taken_as_resolved": "0.45 eV"}}, "failed": {"a barrier's change between two contacts on one III–V crystal": "an error in a change of 0.22 eV, against a bar of 0.40 and 0.17 for predicting no change", "a barrier's change between two nitrides or other such compounds on Si or Ge": "an error in a change of 0.36 eV, against a bar of 0.40 and 0.26 for predicting no change"}}, "known_limit": "Where our DFT code holds a lanthanide's 4f shell in the core, it uses pslibrary's PAW files with an added f projector. That projector was set by agreement with VASP, so a repeat in VASP isn't wholly independent.", "notes": ["the 4f electrons of Gd are held in the core, as for a trivalent atom", "every interface is clean and at 0 K; the search lets the outer 3 to 4 Å of each crystal mix, which for a reactive metal can take up most or all of the contact, as that may be only 11 Å thick", "the search is short and can miss the lowest arrangement, and the barriers have no image lowering or band bending", "the k-mesh is shifted to leave out the zone's centre, so states at a band's very edge aren't sampled; a negative barrier means that the Fermi level lies in the band, and its size is rough", "VASP supplied the band edges' small steps from the k-mesh to the true extrema, and the spin–orbit shift", "the learned potential was given Y in place of Gd"], "caution": "Some of these results are doubtful; see the notes after them.", "electron_barrier_eV": 0.39, "hole_barrier_eV": 0.15, "hse06_band_gap_eV": 0.54, "interface_energy_J_per_m2": -3.02, "interface_energy_with_no_reservoir_J_per_m2": -2.97, "values_are": "means over the cells", "cells_without_a_result": 0, "barrier_standard_error_eV": 0.13, "barrier_standard_error_is": "from these cells' scatter", "chemical_potentials_against_the_elements_eV": {"Ga": -0.23, "Sb": -0.23, "Gd": 0.0}, "cells": [{"contact_face": "(10-10)", "contact_strains_percent": [2.4, -6.4], "area_angstrom2": 79.8, "formula": "Ga35Gd38Sb37", "electron_barrier_eV": 0.26, "hole_barrier_eV": 0.28, "interface_energy_J_per_m2": -3.13, "rough_electron_barriers_at_the_semiconductors_upper_and_lower_faces_from_the_field_in_its_middle_eV": [0.38, 0.14], "depth_of_the_deepest_atom_whose_bonding_differs_from_the_bulks_angstrom": 4.5, "k_mesh": [4, 4, 1], "largest_force_eV_per_angstrom": 0.082, "relaxation_settled": true, "thickest_mixed_layer_angstrom": 7.1, "contact_atoms": 38, "contact_atoms_over_3.6_angstrom_from_the_semiconductors": 1, "structure_from_the_learned_potential": {"lattice_angstrom": [[4.336, 6.132, 0.0], [-8.672, 6.132, 0.0], [2.917, 3.848, 39.549]], "species": ["Ga", "Sb", "Ga", "Gd", "Gd", "Gd", "Sb", "Gd", "Gd", "Gd", "Ga", "Sb", "Sb", "Gd", "Sb", "Gd", "Gd", "Gd", "Gd", "Gd", "Ga", "Sb", "Ga", "Ga", "Sb", "Ga", "Sb", "Ga", "Sb", "Sb", "Ga", "Sb", "Sb", "Sb", "Ga", "Ga", "Ga", "Sb", "Sb", "Sb", "Ga", "Ga", "Ga", "Sb", "Sb", "Sb", "Ga", "Ga", "Ga", "Sb", "Sb", "Sb", "Ga", "Ga", "Ga", "Sb", "Sb", "Sb", "Ga", "Ga", "Ga", "Sb", "Sb", "Sb", "Ga", "Ga", "Ga", "Sb", "Ga", "Sb", "Ga", "Ga", "Sb", "Gd", "Ga", "Ga", "Ga", "Gd", "Gd", "Gd", "Sb", "Sb", "Gd", "Sb", "Gd", "Gd", "Gd", "Sb", "Sb", "Gd", "Ga", "Gd", "Gd", "Sb", "Ga", "Gd", "Gd", "Gd", "Gd", "Gd", "Gd", "Gd", "Gd", "Gd", "Gd", "Gd", "Gd", "Gd", "Gd", "Gd"], "cartesian_positions_angstrom": [[-5.757, 7.312, -16.445], [-2.194, 2.901, -17.259], [-7.505, 5.316, -17.341], [0.092, 7.247, -15.947], [0.02, 1.407, -15.558], [-5.415, 10.135, -15.389], [0.25, 4.486, -14.663], [-3.253, 7.136, -14.695], [-6.169, 4.511, -14.67], [-2.677, 3.676, -14.157], [-6.116, 7.715, -13.83], [-0.809, 8.184, -12.937], [-4.168, 11.863, -13.081], [1.53, 6.32, -12.382], [-4.269, 5.664, -12.264], [0.236, 2.689, -12.204], [-4.339, 9.04, -11.893], [-2.086, 6.66, -10.464], [-6.648, 6.146, -10.43], [-3.473, 3.268, -10.233], [-0.967, 1.147, -10.147], [-0.109, 4.607, -9.85], [-6.721, 8.955, -9.817], [-2.174, 9.461, -9.648], [-4.736, 10.747, -9.345], [-4.292, 5.515, -8.061], [-2.279, 1.706, -7.68], [-0.026, 6.174, -7.584], [-2.314, 7.645, -7.566], [-6.356, 7.51, -7.539], [-0.051, 0.218, -7.368], [-4.336, 4.599, -5.42], [-4.336, 10.731, -5.42], [0.0, 4.599, -5.42], [-2.168, 9.198, -5.42], [-6.504, 9.198, -5.42], [-2.168, 3.066, -5.42], [-2.168, 7.665, -3.252], [-6.504, 7.665, -3.252], [-2.168, 1.533, -3.252], [-4.336, 6.132, -3.252], [-4.336, 12.264, -3.252], [0.0, 6.132, -3.252], [-4.336, 4.599, -1.084], [-4.336, 10.731, -1.084], [0.0, 4.599, -1.084], [-2.168, 9.198, -1.084], [-6.504, 9.198, -1.084], [-2.168, 3.066, -1.084], [-2.168, 7.665, 1.084], [-6.504, 7.665, 1.084], [-2.168, 1.533, 1.084], [-4.336, 6.132, 1.084], [4.336, 6.132, 1.084], [0.0, 6.132, 1.084], [-4.336, 4.599, 3.252], [-4.336, 10.731, 3.252], [0.0, 4.599, 3.252], [-2.168, 9.198, 3.252], [-6.504, 9.198, 3.252], [-2.168, 3.066, 3.252], [-2.168, 7.665, 5.42], [-6.504, 7.665, 5.42], [-2.168, 1.533, 5.42], [-4.336, 6.132, 5.42], [4.336, 6.132, 5.42], [0.0, 6.132, 5.42], [-4.418, 4.556, 7.567], [-2.83, 2.319, 7.934], [-0.199, 4.47, 7.406], [-1.807, 8.658, 7.897], [-6.836, 8.828, 7.777], [-3.872, 12.232, 8.365], [-5.101, 7.005, 9.29], [-2.201, 7.591, 10.114], [-0.107, 6.744, 8.979], [3.616, 8.35, 9.625], [-2.193, 4.715, 9.747], [2.113, 4.991, 9.595], [-3.182, 10.196, 10.766], [-4.714, 4.812, 11.559], [-5.971, 8.84, 11.476], [0.654, 7.916, 11.588], [3.583, 6.661, 11.974], [-0.264, 3.534, 12.459], [-2.892, 6.87, 12.958], [-6.656, 6.577, 13.358], [0.079, 6.15, 14.048], [-2.874, 9.693, 14.066], [-5.752, 10.561, 13.87], [-2.968, 3.844, 13.74], [2.646, 7.584, 14.994], [-0.582, 8.631, 15.803], [-7.624, 8.722, 15.52], [-4.414, 5.506, 15.268], [-1.697, 4.93, 16.266], [-4.641, 8.144, 16.194], [-3.157, 11.521, 16.581], [-4.609, 14.412, 18.316], [-0.306, 11.054, 18.441], [-6.595, 11.103, 17.538], [-2.512, 8.055, 18.735], [0.849, 7.832, 19.237], [-3.698, 11.253, 20.145], [-1.456, 5.086, 20.022], [-5.779, 7.971, 19.495], [-5.175, 14.092, 21.707], [-1.417, 8.8, 21.939], [-7.107, 10.359, 20.945], [-4.419, 6.145, 21.833]]}, "structure_relaxed_in_r2scan": {"lattice_angstrom": [[4.336, 6.132, 0.0], [-8.672, 6.132, 0.0], [2.988, 3.763, 39.632]], "species": ["Ga", "Sb", "Ga", "Gd", "Gd", "Gd", "Sb", "Gd", "Gd", "Gd", "Ga", "Sb", "Sb", "Gd", "Sb", "Gd", "Gd", "Gd", "Gd", "Gd", "Ga", "Sb", "Ga", "Ga", "Sb", "Ga", "Sb", "Ga", "Sb", "Sb", "Ga", "Sb", "Sb", "Sb", "Ga", "Ga", "Ga", "Sb", "Sb", "Sb", "Ga", "Ga", "Ga", "Sb", "Sb", "Sb", "Ga", "Ga", "Ga", "Sb", "Sb", "Sb", "Ga", "Ga", "Ga", "Sb", "Sb", "Sb", "Ga", "Ga", "Ga", "Sb", "Sb", "Sb", "Ga", "Ga", "Ga", "Sb", "Ga", "Sb", "Ga", "Ga", "Sb", "Gd", "Ga", "Ga", "Ga", "Gd", "Gd", "Gd", "Sb", "Sb", "Gd", "Sb", "Gd", "Gd", "Gd", "Sb", "Sb", "Gd", "Ga", "Gd", "Gd", "Sb", "Ga", "Gd", "Gd", "Gd", "Gd", "Gd", "Gd", "Gd", "Gd", "Gd", "Gd", "Gd", "Gd", "Gd", "Gd", "Gd"], "cartesian_positions_angstrom": [[-5.792, 7.292, -16.481], [-2.249, 2.972, -17.327], [-7.578, 5.305, -17.363], [0.132, 7.26, -15.954], [-0.059, 1.428, -15.598], [-5.425, 10.137, -15.406], [0.202, 4.484, -14.691], [-3.28, 7.15, -14.733], [-6.21, 4.479, -14.722], [-2.731, 3.697, -14.174], [-6.15, 7.662, -13.915], [-0.866, 8.187, -12.927], [-4.158, 11.878, -13.084], [1.54, 6.32, -12.422], [-4.327, 5.662, -12.317], [0.247, 2.687, -12.232], [-4.317, 9.011, -11.94], [-2.158, 6.598, -10.466], [-6.63, 6.08, -10.362], [-3.616, 3.243, -10.215], [-0.968, 1.139, -10.132], [0.005, 4.703, -9.899], [-6.74, 8.929, -9.841], [-2.27, 9.384, -9.582], [-4.746, 10.69, -9.346], [-4.271, 5.576, -8.019], [-2.271, 1.71, -7.682], [0.019, 6.143, -7.588], [-2.263, 7.584, -7.516], [-6.35, 7.52, -7.534], [-0.048, 0.188, -7.396], [-4.336, 4.599, -5.42], [-4.336, 10.731, -5.42], [0.0, 4.599, -5.42], [-2.168, 9.198, -5.42], [-6.504, 9.198, -5.42], [-2.168, 3.066, -5.42], [-2.168, 7.665, -3.252], [-6.504, 7.665, -3.252], [-2.168, 1.533, -3.252], [-4.336, 6.132, -3.252], [-4.336, 12.264, -3.252], [0.0, 6.132, -3.252], [-4.336, 4.599, -1.084], [-4.336, 10.731, -1.084], [0.0, 4.599, -1.084], [-2.168, 9.198, -1.084], [-6.504, 9.198, -1.084], [-2.168, 3.066, -1.084], [-2.168, 7.665, 1.084], [-6.504, 7.665, 1.084], [-2.168, 1.533, 1.084], [-4.336, 6.132, 1.084], [4.336, 6.132, 1.084], [0.0, 6.132, 1.084], [-4.336, 4.599, 3.252], [-4.336, 10.731, 3.252], [0.0, 4.599, 3.252], [-2.168, 9.198, 3.252], [-6.504, 9.198, 3.252], [-2.168, 3.066, 3.252], [-2.168, 7.665, 5.42], [-6.504, 7.665, 5.42], [-2.168, 1.533, 5.42], [-4.336, 6.132, 5.42], [4.336, 6.132, 5.42], [0.0, 6.132, 5.42], [-4.34, 4.47, 7.543], [-2.727, 2.24, 7.982], [-0.224, 4.495, 7.389], [-1.872, 8.683, 7.904], [-6.858, 8.9, 7.733], [-3.901, 12.19, 8.283], [-5.084, 6.991, 9.177], [-2.228, 7.568, 10.088], [-0.119, 6.725, 8.982], [3.706, 8.368, 9.615], [-2.215, 4.681, 9.788], [2.119, 4.995, 9.625], [-3.177, 10.207, 10.713], [-4.782, 4.878, 11.573], [-5.846, 8.788, 11.487], [0.532, 7.969, 11.629], [3.504, 6.706, 11.972], [-0.229, 3.559, 12.457], [-2.949, 6.9, 12.962], [-6.715, 6.592, 13.331], [0.063, 6.126, 14.089], [-2.819, 9.701, 14.13], [-5.722, 10.536, 13.882], [-2.976, 3.871, 13.721], [2.612, 7.625, 15.046], [-0.55, 8.591, 15.872], [-7.639, 8.73, 15.503], [-4.473, 5.549, 15.299], [-1.765, 4.856, 16.276], [-4.666, 8.222, 16.354], [-3.148, 11.581, 16.58], [-4.518, 14.366, 18.347], [-0.332, 11.104, 18.459], [-6.728, 11.193, 17.543], [-2.434, 7.917, 18.687], [0.942, 8.024, 19.332], [-3.704, 11.191, 20.198], [-1.324, 5.132, 20.029], [-5.684, 7.993, 19.636], [-5.148, 14.046, 21.768], [-1.579, 8.608, 21.916], [-7.078, 10.307, 20.989], [-4.422, 5.942, 21.839]]}}, {"contact_face": "(0001)", "contact_strains_percent": [-3.5, -5.5], "area_angstrom2": 106.4, "formula": "Ga55Gd61Sb58", "electron_barrier_eV": 0.52, "hole_barrier_eV": 0.01, "interface_energy_J_per_m2": -2.92, "k_mesh": [4, 2, 1], "largest_force_eV_per_angstrom": 0.078, "relaxation_settled": false, "thickest_mixed_layer_angstrom": 5.3, "contact_atoms": 61, "contact_atoms_over_3.6_angstrom_from_the_semiconductors": 20, "structure_from_the_learned_potential": {"lattice_angstrom": [[0.0, 6.132, 0.0], [-17.344, 0.0, 0.0], [2.176, 1.777, 47.368]], "species": ["Gd", "Gd", "Gd", "Gd", "Gd", "Gd", "Gd", "Gd", "Gd", "Sb", "Ga", "Sb", "Ga", "Sb", "Gd", "Sb", "Gd", "Gd", "Gd", "Gd", "Gd", "Ga", "Ga", "Ga", "Sb", "Ga", "Sb", "Sb", "Sb", "Gd", "Gd", "Gd", "Sb", "Gd", "Ga", "Sb", "Ga", "Sb", "Sb", "Sb", "Sb", "Ga", "Ga", "Ga", "Sb", "Ga", "Ga", "Sb", "Ga", "Ga", "Sb", "Sb", "Sb", "Sb", "Sb", "Sb", "Ga", "Ga", "Ga", "Ga", "Sb", "Sb", "Sb", "Sb", "Ga", "Ga", "Ga", "Ga", "Sb", "Sb", "Sb", "Sb", "Ga", "Ga", "Ga", "Ga", "Sb", "Sb", "Sb", "Sb", "Ga", "Ga", "Ga", "Ga", "Sb", "Sb", "Sb", "Sb", "Ga", "Ga", "Ga", "Ga", "Sb", "Sb", "Sb", "Sb", "Ga", "Ga", "Ga", "Ga", "Ga", "Ga", "Sb", "Sb", "Sb", "Sb", "Ga", "Ga", "Sb", "Sb", "Ga", "Ga", "Ga", "Sb", "Sb", "Ga", "Ga", "Ga", "Gd", "Gd", "Gd", "Gd", "Gd", "Gd", "Ga", "Sb", "Sb", "Sb", "Sb", "Ga", "Ga", "Ga", "Sb", "Gd", "Gd", "Gd", "Gd", "Gd", "Gd", "Sb", "Sb", "Sb", "Ga", "Ga", "Gd", "Gd", "Gd", "Gd", "Gd", "Gd", "Gd", "Gd", "Gd", "Gd", "Gd", "Gd", "Gd", "Gd", "Gd", "Gd", "Gd", "Gd", "Gd", "Gd", "Gd", "Gd", "Gd", "Gd", "Gd", "Gd", "Gd", "Gd", "Gd", "Gd"], "cartesian_positions_angstrom": [[-12.888, 3.884, -19.112], [-6.04, 4.085, -19.304], [-2.753, 3.688, -19.331], [-6.908, 0.962, -19.265], [-14.768, 0.682, -18.859], [-16.607, 3.705, -18.984], [-9.308, 3.937, -18.827], [-11.055, 0.827, -18.73], [-1.118, 0.678, -18.654], [-4.254, 5.815, -17.518], [-7.457, 2.651, -17.083], [-13.056, 2.154, -16.644], [-1.397, 2.871, -16.811], [-16.639, 5.38, -16.364], [-4.423, 2.654, -16.343], [-10.39, 5.32, -16.008], [-13.498, 5.281, -15.743], [-7.204, 5.513, -15.825], [-16.01, 2.173, -15.502], [-9.896, 2.28, -15.233], [-2.21, 0.278, -15.088], [-6.952, 2.244, -14.733], [-2.209, 3.583, -14.464], [-12.408, 1.585, -13.82], [-4.808, 0.827, -13.506], [-14.382, 0.214, -13.206], [-14.236, 3.597, -13.21], [-7.996, 4.097, -13.119], [-0.469, 2.078, -13.02], [-17.028, 5.153, -12.993], [-4.898, 3.803, -12.682], [-11.205, 4.797, -12.514], [-10.474, 1.639, -11.946], [-7.518, 0.846, -11.998], [-15.478, 1.536, -11.461], [-2.48, 0.625, -11.504], [-6.601, 2.969, -10.059], [-0.044, 4.62, -9.902], [-13.037, 4.715, -9.911], [-8.612, 4.814, -9.815], [-4.372, 4.659, -9.812], [-2.231, 2.969, -9.78], [-10.803, 3.234, -9.673], [-15.189, 3.124, -9.605], [-6.509, 1.618, -7.654], [-0.014, 6.086, -7.645], [-12.961, 6.109, -7.64], [-10.813, 1.564, -7.602], [-4.392, 6.164, -7.566], [-8.639, 0.036, -7.568], [-2.177, 1.504, -7.562], [-15.164, 1.485, -7.534], [-13.008, 4.599, -5.42], [-8.672, 4.599, -5.42], [-4.336, 4.599, -5.42], [0.0, 4.599, -5.42], [-10.84, 3.066, -5.42], [-6.504, 3.066, -5.42], [-2.168, 3.066, -5.42], [-15.176, 3.066, -5.42], [-10.84, 1.533, -3.252], [-6.504, 1.533, -3.252], [-2.168, 1.533, -3.252], [-15.176, 1.533, -3.252], [-8.672, 0.0, -3.252], [-4.336, 0.0, -3.252], [0.0, 0.0, -3.252], [-13.008, 0.0, -3.252], [-8.672, 4.599, -1.084], [-4.336, 4.599, -1.084], [0.0, 4.599, -1.084], [-13.008, 4.599, -1.084], [-6.504, 3.066, -1.084], [-2.168, 3.066, -1.084], [-15.176, 3.066, -1.084], [-10.84, 3.066, -1.084], [-6.504, 1.533, 1.084], [-2.168, 1.533, 1.084], [-15.176, 1.533, 1.084], [-10.84, 1.533, 1.084], [-4.336, 0.0, 1.084], [0.0, 0.0, 1.084], [-13.008, 0.0, 1.084], [-8.672, 0.0, 1.084], [-4.336, 4.599, 3.252], [0.0, 4.599, 3.252], [-13.008, 4.599, 3.252], [-8.672, 4.599, 3.252], [-2.168, 3.066, 3.252], [-15.176, 3.066, 3.252], [-10.84, 3.066, 3.252], [-6.504, 3.066, 3.252], [-2.168, 1.533, 5.42], [-15.176, 1.533, 5.42], [-10.84, 1.533, 5.42], [-6.504, 1.533, 5.42], [0.0, 0.0, 5.42], [-13.008, 0.0, 5.42], [-8.672, 0.0, 5.42], [-4.336, 0.0, 5.42], [-6.445, 3.175, 7.483], [-2.214, 3.178, 7.484], [-8.699, 4.575, 7.564], [-17.326, 4.6, 7.568], [-13.007, 4.542, 7.582], [-4.327, 4.756, 7.681], [-15.167, 2.968, 7.691], [-10.861, 2.949, 7.709], [-6.437, 1.7, 9.724], [-2.19, 1.829, 9.783], [-8.654, 5.972, 9.815], [-0.028, 6.001, 9.828], [-13.035, 5.825, 9.887], [-15.209, 1.571, 10.002], [-10.801, 1.544, 10.03], [-4.277, 5.923, 10.267], [-7.008, 4.06, 10.949], [-1.384, 4.0, 11.207], [-4.239, 3.656, 12.313], [-7.176, 0.459, 12.404], [-10.138, 3.548, 12.474], [-15.791, 3.606, 12.474], [-1.523, 0.505, 12.468], [-13.006, 0.576, 12.538], [-12.997, 3.608, 13.31], [-15.99, 0.551, 13.383], [-9.983, 0.42, 13.57], [-4.431, 0.688, 13.566], [-7.203, 3.505, 13.636], [-1.201, 3.395, 13.647], [-2.824, 4.953, 14.765], [-11.54, 2.221, 14.865], [-14.361, 4.576, 15.64], [-14.383, 1.544, 15.862], [-11.392, 5.154, 15.988], [-2.8, 2.062, 15.892], [-0.041, 5.12, 15.943], [-5.661, 5.05, 15.918], [-8.733, 2.108, 16.09], [-5.741, 2.142, 16.954], [-17.209, 1.961, 17.098], [-8.549, 5.123, 17.185], [-11.636, 1.963, 17.353], [-2.882, 5.092, 17.246], [-14.254, 3.597, 18.823], [-10.725, 3.764, 19.469], [-4.017, 3.442, 19.315], [-1.951, 0.643, 19.35], [-0.62, 3.766, 19.389], [-5.64, 0.327, 19.33], [-7.339, 3.468, 19.456], [-9.362, 0.709, 19.557], [-15.966, 0.497, 19.48], [-12.688, 0.585, 19.624], [-5.644, 2.507, 22.329], [-3.869, 5.559, 22.209], [-9.098, 2.618, 22.548], [-7.397, 5.661, 22.39], [-12.56, 2.604, 22.452], [-10.837, 5.689, 22.579], [-15.99, 2.575, 22.291], [-14.293, 5.625, 22.503], [-2.118, 2.531, 22.311], [-0.395, 5.655, 22.423], [-5.633, 4.602, 25.234], [-3.858, 1.431, 24.99], [-9.009, 4.632, 25.537], [-7.246, 1.54, 25.54], [-12.552, 4.617, 25.492], [-10.781, 1.61, 25.545], [-16.034, 4.553, 25.344], [-14.369, 1.528, 25.552], [-2.249, 4.484, 25.212], [-0.471, 1.547, 25.382]]}, "structure_relaxed_in_r2scan": {"lattice_angstrom": [[0.0, 6.132, 0.0], [-17.344, 0.0, 0.0], [2.173, 1.725, 47.542]], "species": ["Gd", "Gd", "Gd", "Gd", "Gd", "Gd", "Gd", "Gd", "Gd", "Sb", "Ga", "Sb", "Ga", "Sb", "Gd", "Sb", "Gd", "Gd", "Gd", "Gd", "Gd", "Ga", "Ga", "Ga", "Sb", "Ga", "Sb", "Sb", "Sb", "Gd", "Gd", "Gd", "Sb", "Gd", "Ga", "Sb", "Ga", "Sb", "Sb", "Sb", "Sb", "Ga", "Ga", "Ga", "Sb", "Ga", "Ga", "Sb", "Ga", "Ga", "Sb", "Sb", "Sb", "Sb", "Sb", "Sb", "Ga", "Ga", "Ga", "Ga", "Sb", "Sb", "Sb", "Sb", "Ga", "Ga", "Ga", "Ga", "Sb", "Sb", "Sb", "Sb", "Ga", "Ga", "Ga", "Ga", "Sb", "Sb", "Sb", "Sb", "Ga", "Ga", "Ga", "Ga", "Sb", "Sb", "Sb", "Sb", "Ga", "Ga", "Ga", "Ga", "Sb", "Sb", "Sb", "Sb", "Ga", "Ga", "Ga", "Ga", "Ga", "Ga", "Sb", "Sb", "Sb", "Sb", "Ga", "Ga", "Sb", "Sb", "Ga", "Ga", "Ga", "Sb", "Sb", "Ga", "Ga", "Ga", "Gd", "Gd", "Gd", "Gd", "Gd", "Gd", "Ga", "Sb", "Sb", "Sb", "Sb", "Ga", "Ga", "Ga", "Sb", "Gd", "Gd", "Gd", "Gd", "Gd", "Gd", "Sb", "Sb", "Sb", "Ga", "Ga", "Gd", "Gd", "Gd", "Gd", "Gd", "Gd", "Gd", "Gd", "Gd", "Gd", "Gd", "Gd", "Gd", "Gd", "Gd", "Gd", "Gd", "Gd", "Gd", "Gd", "Gd", "Gd", "Gd", "Gd", "Gd", "Gd", "Gd", "Gd", "Gd", "Gd"], "cartesian_positions_angstrom": [[-12.634, 3.894, -19.145], [-5.945, 4.241, -19.299], [-2.66, 3.782, -19.489], [-5.139, 1.198, -19.499], [-14.755, 0.57, -19.026], [-16.378, 3.609, -19.035], [-9.187, 3.689, -19.08], [-11.153, 0.791, -18.974], [-1.202, 0.703, -18.584], [-4.049, 5.543, -17.179], [-7.208, 2.343, -17.417], [-13.191, 2.05, -16.8], [-1.18, 3.075, -16.872], [-16.699, 5.281, -16.43], [-4.195, 2.534, -16.304], [-10.409, 5.176, -16.444], [-13.52, 5.15, -15.835], [-7.179, 5.454, -16.072], [-16.045, 2.018, -15.437], [-9.91, 2.21, -15.477], [-2.204, 0.085, -14.774], [-6.959, 2.111, -14.955], [-2.02, 3.385, -14.328], [-12.38, 1.438, -14.06], [-4.962, 0.703, -13.601], [-14.368, 0.216, -13.326], [-14.118, 3.476, -13.239], [-7.954, 3.995, -13.368], [-0.352, 1.81, -12.83], [-16.858, 4.894, -12.967], [-4.839, 3.652, -12.666], [-11.266, 4.743, -12.434], [-10.603, 1.622, -12.036], [-7.647, 0.819, -12.132], [-15.276, 1.448, -11.386], [-2.739, 0.789, -11.454], [-6.59, 2.872, -10.086], [-0.046, 4.634, -9.882], [-13.054, 4.695, -9.855], [-8.621, 4.766, -9.893], [-4.449, 4.71, -9.807], [-2.29, 3.086, -9.731], [-10.812, 3.204, -9.641], [-15.2, 3.096, -9.575], [-6.532, 1.626, -7.655], [-0.023, 6.101, -7.63], [-12.968, 6.109, -7.61], [-10.804, 1.528, -7.598], [-4.408, 6.182, -7.544], [-8.632, -0.013, -7.604], [-2.194, 1.519, -7.577], [-15.174, 1.479, -7.508], [-13.008, 4.599, -5.42], [-8.672, 4.599, -5.42], [-4.336, 4.599, -5.42], [0.0, 4.599, -5.42], [-10.84, 3.066, -5.42], [-6.504, 3.066, -5.42], [-2.168, 3.066, -5.42], [-15.176, 3.066, -5.42], [-10.84, 1.533, -3.252], [-6.504, 1.533, -3.252], [-2.168, 1.533, -3.252], [-15.176, 1.533, -3.252], [-8.672, 0.0, -3.252], [-4.336, 0.0, -3.252], [0.0, 0.0, -3.252], [-13.008, 0.0, -3.252], [-8.672, 4.599, -1.084], [-4.336, 4.599, -1.084], [0.0, 4.599, -1.084], [-13.008, 4.599, -1.084], [-6.504, 3.066, -1.084], [-2.168, 3.066, -1.084], [-15.176, 3.066, -1.084], [-10.84, 3.066, -1.084], [-6.504, 1.533, 1.084], [-2.168, 1.533, 1.084], [-15.176, 1.533, 1.084], [-10.84, 1.533, 1.084], [-4.336, 0.0, 1.084], [0.0, 0.0, 1.084], [-13.008, 0.0, 1.084], [-8.672, 0.0, 1.084], [-4.336, 4.599, 3.252], [0.0, 4.599, 3.252], [-13.008, 4.599, 3.252], [-8.672, 4.599, 3.252], [-2.168, 3.066, 3.252], [-15.176, 3.066, 3.252], [-10.84, 3.066, 3.252], [-6.504, 3.066, 3.252], [-2.168, 1.533, 5.42], [-15.176, 1.533, 5.42], [-10.84, 1.533, 5.42], [-6.504, 1.533, 5.42], [0.0, 0.0, 5.42], [-13.008, 0.0, 5.42], [-8.672, 0.0, 5.42], [-4.336, 0.0, 5.42], [-6.439, 3.162, 7.484], [-2.18, 3.174, 7.48], [-8.691, 4.581, 7.533], [-17.295, 4.592, 7.591], [-12.988, 4.546, 7.603], [-4.316, 4.736, 7.664], [-15.133, 2.921, 7.716], [-10.843, 2.954, 7.678], [-6.387, 1.748, 9.765], [-2.187, 1.782, 9.791], [-8.627, 6.049, 9.717], [-0.081, 5.984, 9.869], [-12.822, 5.702, 9.978], [-15.157, 1.427, 9.991], [-10.782, 1.61, 10.018], [-4.276, 5.829, 10.244], [-7.046, 4.219, 10.822], [-1.643, 4.048, 11.155], [-4.484, 3.596, 12.364], [-7.502, 0.607, 12.391], [-10.598, 3.684, 12.462], [-16.039, 3.566, 12.302], [-1.689, 0.506, 12.552], [-13.249, 0.653, 12.608], [-13.382, 3.791, 13.605], [-16.155, 0.539, 13.548], [-10.268, 0.496, 13.651], [-4.661, 0.601, 13.495], [-7.524, 3.639, 13.512], [-1.489, 3.449, 13.623], [-3.169, 4.912, 14.824], [-11.878, 2.287, 14.903], [-14.702, 5.217, 17.124], [-14.76, 2.052, 15.975], [-11.797, 5.182, 16.012], [-3.17, 2.071, 15.843], [-0.265, 5.144, 15.917], [-6.023, 5.078, 15.909], [-8.986, 2.128, 16.021], [-6.04, 2.164, 17.018], [-17.678, 1.899, 17.101], [-8.901, 5.02, 17.167], [-11.875, 2.261, 17.379], [-3.158, 5.393, 17.255], [-13.947, 3.492, 19.492], [-10.616, 3.658, 19.644], [-3.833, 3.506, 19.349], [-1.951, 0.541, 19.554], [-0.227, 3.74, 19.515], [-5.364, 0.388, 19.37], [-7.248, 3.64, 19.54], [-9.002, 0.655, 19.652], [-15.922, 0.66, 19.521], [-12.516, 0.456, 19.554], [-5.575, 2.497, 22.385], [-3.807, 5.556, 22.319], [-9.031, 2.533, 22.604], [-7.288, 5.613, 22.488], [-12.478, 2.487, 22.607], [-10.756, 5.619, 22.558], [-15.91, 2.532, 22.513], [-14.206, 5.562, 22.573], [-2.046, 2.556, 22.338], [-0.286, 5.636, 22.516], [-5.478, 4.409, 25.293], [-3.852, 1.363, 25.072], [-8.93, 4.497, 25.486], [-7.177, 1.418, 25.501], [-12.439, 4.493, 25.524], [-10.733, 1.425, 25.537], [-15.947, 4.409, 25.466], [-14.344, 1.384, 25.608], [-2.147, 4.574, 25.172], [-0.458, 1.555, 25.398]]}}], "notes_on_the_results": {"notes": ["the relaxation of cell 2 stopped before it had settled, so those values aren't a fully relaxed interface's", "at electron barriers under 0.20 eV the Fermi level is inside r²SCAN's own conduction band, whose electrons may hold the barrier up", "in all of its cells the two crystals have mixed, so the interface isn't abrupt: the barrier there is that of the mixed layer found, and not of the contact's own crystal and face, and the interface energy includes the heat of that reaction, as far as this thin cell and short search let it go", "the search could add or remove atoms at the chemical potentials given, as if from a reservoir, and the interface energy includes what that gained; had the two crystals been their only source, with pure elements left over, the same cells would give −2.97 J/m², or less if those elements reacted in turn", "the calculated gap is 0.2 to 0.4 eV narrower than the measured one"]}, "run_times": ["structure search with the learned potential PET-MAD, 3 runs (110 to 174 atoms): 491 to 810 s each on 16 vCPUs (AMD EPYC, Intel Xeon).", "r²SCAN relaxation in our DFT code (110 atoms): 1,006 s on 16 vCPUs (AMD EPYC).", "r²SCAN single point in our DFT code (110 atoms): 1,387 s on 16 vCPUs (AMD EPYC).", "r²SCAN relaxation in our DFT code (174 atoms): 4,395 s on 60 vCPUs (AMD EPYC).", "r²SCAN single point in our DFT code (174 atoms): 525 s on 60 vCPUs (AMD EPYC)."]}